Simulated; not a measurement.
{"formula": "MgGa2SnN4", "space_group": "I-42m", "property": "surface energy and band edges", "of": {"face": "(1 1 0)", "terminations": ["MgSnN2, with Ga2N2 at 1.64 Å beneath it as cut", "Ga2N2, with MgSnN2 at 1.64 Å beneath it as cut"]}, "method": {"name": "r²SCAN on a slab, with HSE06 for the band edges that are marked so", "program": "dft", "known_error": "In our tests on ten faces, ionisation energies were on average 0.4 eV off in HSE06 and 0.8 in r²SCAN, and up to 1.1 and 1.7 too low (MgO), and seven faces' affinities 0.3 and 0.4 eV off on average, and up to 0.9 and 1.2; the surface energy is untested."}, "notes": ["The band edges are the crystal's own, and leave out the face's states in the gap, which either side may hold.", "The cut breaks 6.5 Ga–N (1.97 Å), 3.3 Mg–N (2.06 Å) and 3.3 Sn–N (2.06 Å) bonds per nm², for the two new faces together.", "The slab's two sides differ, so its energy and stress are their means, and any pair of numbers is in the order of the terminations.", "The slab is bare and stoichiometric. A learned potential (PET-OMat) chose its cut and starting positions, from which r²SCAN relaxed it, with its middle held. A reconstruction may have been missed.", "The values leave out spin–orbit coupling.", "The remaining notes are on the crystal's structure and ground state.", "The gap in r²SCAN is typically 20 to 30% too narrow, by our tests."], "values": {"mean_surface_energy_J_per_m2": 1.86, "ionisation_energy_eV": [5.16, 6.41], "electron_affinity_eV": [3.51, 4.76], "ionisation_energy_hse06_eV": [5.57, 6.85], "electron_affinity_hse06_eV": [3.16, 4.45], "filled_surface_states_above_valence_top_eV": 0.28, "empty_surface_states_below_conduction_bottom_eV": 0.15, "mean_tensile_surface_stress_averaged_over_directions_N_per_m": -0.3, "outer_atoms_move_out_from_slab_middle_A": [{"Mg": -0.06, "Sn": -0.16, "N": -0.02}, {"N": 0.04, "Ga": -0.24}]}, "structure": {"cell": {"a": 4.642, "c": 9.333}, "sites": [["Mg", "2a", 0, 0, 0], ["Ga", "4d", 0, 0.5, 0.25], ["Sn", "2b", 0, 0, 0.5], ["N", "8i", 0.2499, 0.2499, 0.1336]], "relaxed_in": "r²SCAN", "starting_structure": "a calculated one from the Alexandria database", "slab": {"atoms": 48, "thickness_A": 19.7, "surface_cell": {"a": 5.71, "b": 5.71, "gamma": 109.7}}}, "ground_state": {"method": "r²SCAN", "program": "dft", "energy_above_hull_meV_per_atom": 44, "magnetic_order": "none"}, "run_times": {"this_property": ["The learned potential PET-OMat, first guess at the structure, which DFT may not use (8 atoms): 10 s on 4 vCPUs (AMD EPYC).", "The learned potential PET-OMat, screening and relaxations of candidate slabs, 4 runs (at most 128 atoms): from 30 s (1 face) to 6.9 min (13 faces) on 16 vCPUs (AMD EPYC), summing to 9.4 min.", "r²SCAN single point, 10 runs (cell with vacuum): from 11 s (48 atoms, 8 k-points) to 3.0 min (96 atoms, 49 k-points) on 16 vCPUs (AMD EPYC), summing to 8.9 min.", "r²SCAN single point, 8 runs: from 7 s (8 atoms, 150 k-points) to 1.9 min (8 atoms, 1,920 k-points) on 4 vCPUs (AMD EPYC), summing to 3.9 min.", "r²SCAN single point, 2 runs: 5 s (8 atoms, 128 k-points) and 40 s (32 atoms, 16 k-points, cell with vacuum) on 4 vCPUs (Intel Xeon).", "r²SCAN single point (16 atoms, 1,225 k-points): 54 s on 16 vCPUs (AMD EPYC).", "r²SCAN relaxation in a fixed cell (32 atoms, 9 k-points, cell with vacuum, 5 steps): 23 s on 4 vCPUs (AMD EPYC 9R45).", "r²SCAN relaxation in a fixed cell, 5 runs (cell with vacuum): from 11 s (24 atoms, 16 k-points, 4 steps) to 89 s (80 atoms, 15 k-points, 6 steps) on 16 vCPUs (AMD EPYC), summing to 2.7 min.", "r²SCAN single point with band energies, 3 runs (cell with vacuum): from 31 s (40 atoms, 25 k-points, bands at 28 k-points) to 1.7 min (80 atoms, 21 k-points, bands at 18 k-points) on 16 vCPUs (AMD EPYC), summing to 2.8 min.", "r²SCAN single point with band energies, 2 runs (8 atoms, bands at 1 k-point): 6 s (75 k-points) and 7 s (5×5×5 k-mesh) on 4 vCPUs (AMD EPYC).", "HSE06 single point, 4 runs: from 8 s (8 atoms, 5×5×5 k-mesh) to 2.1 min (48 atoms, 8 k-points, cell with vacuum) on 16 vCPUs (AMD EPYC), summing to 3.4 min.", "Together these used 7.8 vCPU-hours.", "These runs were for 5 cuts of its faces together."]}}